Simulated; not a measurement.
{"formula": "HfNiRuAl", "space_group": "F-43m", "property": "magnetic ground state among collinear orders", "method": {"name": "r²SCAN", "program": "dft", "known_error": "On metals of V to Ni other than oxides and halides in our tests, it told rightly whether a magnet has a net moment or is an antiferromagnet in 82 of 96, made strong magnets' net moments 14% too large on average, and gave moments to 13 of 22 that have no magnetic order. Its competing phases and elements may have used any of our builds. Put on one zero, their energies agreed within 0.13 meV per atom in nine of ten, but about one magnetic run in fifty ended in another state."}, "notes": ["The moments are spins alone, and a site's is that within a sphere whose radius is about 0.4 of its atom's shortest bond.", "The values with spin–orbit coupling rest on a further run, with no atom moved and the spins started along c. All the others leave it out.", "Moments that are too large can reverse the polarisation's sign, as they do in iron.", "In our tests r²SCAN made most magnetic metals' net moments too large, a few by over half. A weak moment can be several times too large, and even a large one may not be real."], "caution": "Some of these results are doubtful; see the notes after them.", "structure": {"cell": {"a": 6.156}, "sites": [["Hf", "4a", 0, 0, 0], ["Ni", "4c", 0.25, 0.25, 0.25], ["Ru", "4d", 0.75, 0.75, 0.75], ["Al", "4b", 0.5, 0.5, 0.5]], "relaxed_in": "r²SCAN", "starting_structure": "a calculated one from the Alexandria database"}, "values": {"magnetic_order": "ferromagnetic", "kind_of_order_is_decided_in_this_method": true, "net_moment_μB_per_formula_unit": 0.52, "magnetisation_T": 0.1, "site_moments_μB": {"Ni": 0.35, "Ru": 0.17}, "spin_polarisation_at_fermi_level_percent": -19, "with_spin_orbit": {"sizes_of_spin_moments_μB": {"Ni": 0.38, "Ru": 0.18}, "net_spin_moment_μB_per_formula_unit": 0.56}, "without_it_on_the_same_k_points": {"sizes_of_spin_moments_μB": {"Ni": 0.4, "Ru": 0.19}, "net_spin_moment_μB_per_formula_unit": 0.59}, "list_of_orders": [{"order": "parallel spins", "energy_meV_per_magnetic_atom": 0}, {"order": "no moments", "energy_meV_per_magnetic_atom": 9.6}, {"order": "spins opposed in 2/3 of the Ni–Ni pairs at 4.35 Å (0.1 μB on Ru)", "energy_meV_per_magnetic_atom": 11.3}]}, "ground_state": {"method": "r²SCAN", "program": "dft", "energy_above_hull_meV_per_atom": 83}, "notes_on_the_results": {"notes": ["By their coarse meshes of k-points, the list's energies can be several meV off.", "The polarisation is averaged over about 0.1 eV, and is negative since it favours the minority spin.", "DFT often gives a metal weak moments that the real one lacks, so this one's may not be real.", "This is the lowest state found from seven collinear starts. The list's distances and energies, per Ni, are from rougher runs with fewer k-points, on the structure relaxed from parallel spins. With the two compared states relaxed and with the full k-points, the best other state lies 5.6 meV per Ni higher."]}}